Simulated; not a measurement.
{"formula": "KMnAuS2", "space_group": "Cmme", "property": "refractive index and optical absorption", "method": {"name": "r²SCAN+rVV10 by independent particles, moved to HSE06's gap, without excitons, local fields, phonons or spin–orbit coupling", "program": "dft", "known_error": "We have no test on magnets, and in our tests on 54 other crystals with direct gaps over 1.2 eV, it missed the refractive index measured below the gap by 3% on average."}, "notes": ["In a magnet one shift for all transitions is crude, and those within an ion's own shell, which colour many such crystals, are missing. If p, d or f levels of Au form a band edge, spin–orbit coupling mixes them, which can brighten a weak or forbidden transition, though not one that parity forbids, and can shrink the spread between polarisations.", "Spin–orbit coupling, which is left out, narrows the band gap by an estimated 0.08 eV, and may move the onsets by as much.", "The onsets share the error of HSE06's gap. In our tests on eight chalcogenides of divalent manganese, HSE06 missed the measured gap by 0.3 eV on average, and was about 1 eV too narrow in the one oxide.", "Coordinates of k are in the reciprocal axes of the conventional cell.", "The remaining notes are on the crystal's structure and ground state.", "Without a U, the gap in r²SCAN+rVV10 of a compound with moments on an open d shell can be several times too narrow.", "r²SCAN+rVV10 can choose the wrong magnetic order, or give one to a crystal that really has none."], "caution": "The crystal's structure or ground state is in some doubt; see the notes after the results.", "values": {"refractive_index_at_long_wavelengths": 2.44, "electronic_permittivity": 5.94, "refractive_index_at_589_nm": 2.68, "refractive_index_at_589_nm_by_polarisation": {"along a": 2.9, "along b": 2.46, "along c": 2.66}, "birefringence_at_long_wavelengths": 0.242, "birefringence_at_589_nm": 0.443, "abbe_number": null, "onset_of_direct_absorption_at_1_per_μm_eV": 2.59, "onset_above_band_gap_eV": 0.21, "onset_of_direct_absorption_at_10_per_μm_eV": 2.79, "direct_absorption_at_589_nm_per_μm": 0, "efficiency_of_an_ideal_solar_cell_0.5_μm_thick_by_direct_absorption_percent": 10.7}, "structure": {"cell": {"a": 5.982, "b": 13.394, "c": 5.694}, "sites": [["K", "4g", 0, 0.25, 0.2742], ["Mn", "4a", 0.25, 0, 0], ["Au", "4d", 0, 0, 0.5], ["S", "8m", 0, 0.116, 0.8032]], "relaxed_in": "r²SCAN+rVV10", "starting_structure": "a calculated one from the Alexandria database"}, "ground_state": {"method": "r²SCAN+rVV10", "program": "dft", "energy_above_hull_meV_per_atom": 0, "magnetic_order": "antiferromagnetic"}, "notes_on_the_results": {"notes": ["Every transition is moved up by 0.63 eV, which makes the least direct gap 2.45 eV, as in HSE06. The band gap in HSE06 is 2.37 eV, and without phonons nothing is absorbed between the two.", "The transition across r²SCAN+rVV10's least direct gap, at the zone-boundary point k = (0, 1, 0), is weak: its Kane energy 2|p|²/m is 0.57 eV, as a mean over polarisations (0.00 along a, 0.00 along b and 1.7 along c). The first transition at that point whose mean Kane energy is 1 eV or more lies 0.32 eV higher.", "Some polarisation reaches 1 per μm at 2.49 eV, and at 2.63 eV all of them do, a spread of 0.14 eV. By axis, it is first reached at 2.61 eV along a, 2.63 eV along b and 2.49 eV along c.", "Up to 9 eV, the mean ε₂, smoothed by 0.1 eV, has peaks of 4.5 at 3.0 eV, 5.4 at 4.4 eV, 6.7 at 5.1 eV and 6.2 at 6.6 eV.", "The mean index rises by 0.3493 from 656 to 486 nm, for an Abbe number of 4.8, which doesn't count, since the crystal absorbs at or near those wavelengths.", "Sunlight (AM1.5G) offers 7.9 mA/cm² above the band gap of 2.37 eV, of which a film 500 nm thick on a mirror, with no reflection at its front, absorbs 5.6 by direct transitions. With only the radiative loss of a perfect absorber with that gap, a film's efficiency would be 10.7%.", "The remaining notes are on the crystal's structure and ground state.", "The crystal's relaxation moved far from the starting structure.", "The crystal's relaxation began in space group P2/c with 10 atoms in the primitive cell, and ended within 0.03 Å of the higher symmetry of space group Cmme."]}, "run_times": {"this_property": ["HSE06 single point with band energies (10 atoms, 30 k-points, bands at 9 k-points, spin-polarised): 43 s on 16 vCPUs (Intel Xeon).", "r²SCAN+rVV10 single point with independent-particle optics (10 atoms, 200 k-points, 100-point k-mesh for the optics, 108 bands, k·p interpolation between the k-points, spin-polarised): 83 s on 16 vCPUs (Intel Xeon).", "r²SCAN+rVV10 single point with independent-particle optics (10 atoms, 200 k-points, 1 k-point for the optics, 28 empty bands, spin-polarised): 58 s on 16 vCPUs (Intel Xeon).", "Together these used 49 vCPU-minutes."]}}